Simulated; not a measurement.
{"formula": "TlCaAsI6", "space_group": "P312", "property": "Bader charges", "method": {"name": "r²SCAN+rVV10, with Bader's analysis of the density", "program": "our DFT code", "known_error": "In our tests on over 100 crystals, our DFT code's and VASP's mean charges of an element differed by 0.01 e in the median, and by about 0.3 e at most, in perchlorates, where our DFT code's match a calculation with all the electrons."}, "notes": ["A Bader charge is not an oxidation state: in a salt it's usually smaller, and in an alloy it also counts how the atoms share the space.", "Our own script averages the atoms' charges, and gives any maximum of the density on a bond between two like atoms of a non-metal or metalloid to those atoms.", "The values leave out spin–orbit coupling.", "The remaining notes are on the crystal's structure and ground state.", "Without spin–orbit coupling, the gap in r²SCAN+rVV10 of a halide of Tl or Pb is typically about 10% too narrow.", "With spin–orbit coupling a gap in r²SCAN+rVV10 is usually too narrow, so it needn't be nearer the real one than the gap without."], "structure": {"cell": {"a": 7.688, "c": 7.302}, "sites": [["Tl", "1a", 0, 0, 0], ["Ca", "1d", "1/3", "2/3", 0.5], ["As", "1f", "2/3", "1/3", 0.5], ["I", "6l", 0.3746, 0.0227, 0.7336]], "relaxed_in": "r²SCAN+rVV10", "starting_structure": "a calculated one from the Alexandria database"}, "values": {"mean_charges_e": {"Tl": 0.62, "Ca": 1.51, "As": 0.68, "I": -0.47}, "mean_basin_volumes_Å3": {"Tl": 32.9, "Ca": 14.5, "As": 18.5, "I": 50.3}}, "ground_state": {"method": "r²SCAN+rVV10", "program": "our DFT code", "energy_above_hull_meV_per_atom": 53, "magnetic_order": "none"}, "run_times": {"this_property": ["Our DFT code, r²SCAN+rVV10 single point with Bader charges (9 atoms, 5×5×5 k-mesh): 28 s on 4 vCPUs (Intel Xeon)."]}}